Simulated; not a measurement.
{"formula": "KPb(CO3)2", "space_group": "C2/c", "property": "orbital make-up of the electronic states", "method": {"name": "r²SCAN, with Löwdin's projections of the states", "program": "our DFT code", "known_error": "In our tests on 61 crystals, our DFT code and VASP agreed within 0.05 eV on a centre and 1 point on a share nine times in ten, but another choice of orbitals often changes a share by 10 to 60% of itself, and typically moves a centre by 0.1 eV, or by 0.3 for an early metal's d and 0.7 for a metal's p."}, "notes": ["Our DFT code projects the states on free atoms' orbitals, made orthogonal by Löwdin's method, and our own script averages over energy, so counts and shares are approximate.", "A shell's centre is the mean energy of the middle 80% of its filled states, over all its element's atoms, and its marks are the means around their 10% and 90% points. Its count includes its share of the bonds, so a formally empty shell has one too.", "What a shell has below the lowest energy that is counted, as in the 2s bands of N, O and F, is left out, so its count can be short.", "Energies are from the Fermi level, and states are counted down to −12 eV, or −17 for K 3p and Pb 6s. A shell may have gaps between its marks, so its centre is a mean and needn't be a level. Weight in a distant band can pull a mark far out, and the centre too.", "Densities of states are of both spins, and are converged to about 5%, except beside narrow peaks and in dips. Those at the Fermi level are averaged over about 0.1 eV, so beside a steep edge they take in its tail.", "The empty d shell of K isn't projected on, though those of Ca, Sr and Ba are. So the other atoms' figures take in part of that weight, and can read up to about a fifth higher than they would beside one of those three.", "The rest of the states lies in shells that aren't named, such as most elements' outer s, or in no orbital, as between the atoms. Most metals' empty p shells aren't projected on, so their neighbours' counts and shares take in part of that weight.", "These states are calculated without spin–orbit coupling, which would split Pb 6p."], "structure": {"cell": {"a": 9.201, "b": 9.78, "c": 6.843, "beta": 111.04}, "sites": [["K", "4e", 0, 0.0965, 0.25], ["Pb", "4e", 0, 0.6452, 0.25], ["C", "8f", 0.2359, 0.3864, 0.2515], ["O", "8f", 0.1212, 0.323, 0.1233], ["O", "8f", 0.1265, 0.166, 0.667], ["O", "8f", 0.227, 0.4912, 0.8179]], "relaxed_in": "r²SCAN", "starting_structure": "a calculated one from the Alexandria database"}, "values": {"filled_shells": {"K 3p": {"electrons_per_atom": 6.0, "centre_eV": -12.0, "lower_mark_eV": -12.1, "upper_mark_eV": -11.9}, "Pb 6s": {"electrons_per_atom": 1.6, "centre_eV": -6.05, "lower_mark_eV": -10.0, "upper_mark_eV": -0.5}, "Pb 6p": {"electrons_per_atom": 0.9, "centre_eV": -5.51, "lower_mark_eV": -8.9, "upper_mark_eV": -2.4}, "C 2p": {"electrons_per_atom": 1.4, "centre_eV": -6.57, "lower_mark_eV": -7.5, "upper_mark_eV": -5.8}, "O 2p": {"electrons_per_atom": 4.7, "centre_eV": -3.87, "lower_mark_eV": -7.9, "upper_mark_eV": -1.4}}, "states_at_the_fermi_level_per_eV_per_atom": 0.23, "mean_states_per_eV_per_atom_in_ranges_from_the_fermi_level": {"−1.5 to 0 eV": 0.27, "−0.3 to 0 eV": 0.17, "0 to 0.3 eV": 0.23, "0 to 1.5 eV": 0.066}, "shares_at_the_fermi_level_percent": {"O 2p": 67, "Pb 6s": 26, "C 2p": 1, "Pb 6p": 1, "the rest": 4}, "states_at_the_fermi_level_per_eV_per_atom_of_its_element": {"Pb 6s": 0.61, "Pb 6p": 0.026, "C 2p": 0.015, "O 2p": 0.26}}, "ground_state": {"method": "r²SCAN", "program": "our DFT code", "energy_above_hull_meV_per_atom": 48, "magnetic_order": "none"}, "notes_on_the_results": {"notes": ["Within 1.5 eV of the Fermi level the density of states, per eV and atom and averaged over about 0.1 eV, is highest (0.68) at −1.10 eV. It stays above half of that from −1.48 to −0.93 eV. Within 1.5 eV of the Fermi level it is lowest (0.000) at the upper end of that range."]}, "run_times": {"this_property": ["Our DFT code, r²SCAN single point with density of states (20 atoms, 6×6×6 k-mesh, 1,100-point k-mesh for the density of states): 1.9 min on 16 vCPUs (Intel Xeon)."]}}